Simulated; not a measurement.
{"formula": "InN", "space_group": "P6_3mc", "property": "electric field gradients and quadrupole couplings", "method": {"name": "r²SCAN", "program": "dft", "known_error": "In our tests on 74 crystals, 83 quadrupole couplings of various elements lay typically 10% from the measured ones, and within 25% four times in five, though small ones can be far off."}, "notes": ["The gradients are for atoms at rest. Vzz is the tensor's principal value of largest size. A coupling is the size of eQVzz/h, for the isotope's tabulated quadrupole moment Q (Stone, IAEA, INDC(NDS)-0833, 2021).", "Spin–orbit coupling is left out, which can move the gradients at and beside In. In our tests it moved some heavy elements' by next to nothing, and Bi's in Bi₂Se₃ by over half."], "caution": "The crystal's structure or ground state is in some doubt; see the notes after the results.", "values": {"sites": {"In": {"Vzz_1e21_V_per_m2": 1.2, "asymmetry": 0.0, "Vzz_axis": "along c (towards a neighbouring N)", "isotope": "115In", "quadrupole_coupling_size_MHz": 22.5, "highest_NQR_line_MHz": 3.74}, "N": {"Vzz_1e21_V_per_m2": -0.079, "asymmetry": 0.0, "isotope": "14N", "quadrupole_coupling_size_MHz": 0.039, "highest_NQR_line_MHz": 0.029}}}, "structure": {"cell": {"a": 3.548, "c": 5.722}, "sites": [["In", "2b", "1/3", "2/3", 0], ["N", "2b", "1/3", "2/3", 0.3794]], "relaxed_in": "r²SCAN", "starting_structure": "a measured one from the Crystallography Open Database"}, "ground_state": {"method": "r²SCAN", "program": "dft", "energy_above_hull_meV_per_atom": 0, "magnetic_order": "none"}, "notes_on_the_results": {"notes": ["By Löwdin's projections, In's p orbital along the axis of Vzz holds 0.44 electrons, and the two across it 0.45 each on average. These counts move charge from anions to cations, so they compare only between sites with like neighbours, and to about 0.03 electron. So small an imbalance says little about the gradient.", "The remaining notes are on the crystal's structure and ground state.", "In r²SCAN, a gap as narrow as this crystal's is often half the real one, or less."]}, "run_times": {"this_property": ["r²SCAN single point with electric field gradients (4 atoms, 20,480 k-points): 8 s on 16 vCPUs (AMD EPYC).", "r²SCAN single point with electric field gradients (4 atoms, 7,406 k-points): 13 s on 4 vCPUs (AMD EPYC).", "r²SCAN single point (4 atoms, 4,332 k-points): 11 s on 4 vCPUs (AMD EPYC).", "Together these used 3.7 vCPU-minutes."]}}